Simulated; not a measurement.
{"formula": "C4H10BClN2O", "space_group": "P-1", "property": "orbital make-up of the electronic states", "method": {"name": "r²SCAN+rVV10, with Löwdin's projections of the states", "program": "our DFT code", "known_error": "In our tests on 61 crystals, our DFT code and VASP agreed within 0.05 eV on a centre and 1 point on a share nine times in ten, but another choice of orbitals often changes a share by 10 to 60% of itself, and typically moves a centre by 0.1 eV, or by 0.3 for an early metal's d and 0.7 for a metal's p."}, "notes": ["Our DFT code projects the states on free atoms' orbitals, made orthogonal by Löwdin's method, and our own script averages over energy, so counts and shares are approximate.", "A shell's centre is the mean energy of the middle 80% of its filled states, over all its element's atoms, and its marks are the means around their 10% and 90% points. Its count includes its share of the bonds, so a formally empty shell has one too.", "What a shell has below the lowest energy that is counted, as in the 2s bands of N, O and F, is left out, so its count can be short.", "Energies are from the valence-band top, and states are counted down to −12 eV. A shell may have gaps between its marks, so its centre is a mean and needn't be a level. Weight in a distant band can pull a mark far out, and the centre too.", "The shares of the highest filled and the lowest empty state are means over any states that are degenerate with them. Those within 0.3 eV can differ, since a flatter band nearby can outweigh that state.", "The rest of the states lies in shells that aren't named, such as most elements' outer s, or in no orbital, as between the atoms.", "The remaining notes are on the crystal's structure and ground state.", "In a crystal of molecules, the gap in r²SCAN+rVV10 was typically 35 to 45% narrower than by G₀W₀ in our tests."], "values": {"filled_shells": {"C 2p": {"electrons_per_atom": 2.8, "centre_eV": -4.21, "lower_mark_eV": -7.6, "upper_mark_eV": -1.7}, "H 1s": {"electrons_per_atom": 0.7, "centre_eV": -4.32, "lower_mark_eV": -9.8, "upper_mark_eV": -0.8}, "B 2p": {"electrons_per_atom": 2.4, "centre_eV": -2.57, "lower_mark_eV": -6.3, "upper_mark_eV": -0.6}, "O 2p": {"electrons_per_atom": 4.3, "centre_eV": -3.2, "lower_mark_eV": -8.5, "upper_mark_eV": -0.1}, "N 2p": {"electrons_per_atom": 3.5, "centre_eV": -3.95, "lower_mark_eV": -9.0, "upper_mark_eV": -1.1}, "Cl 3p": {"electrons_per_atom": 5.1, "centre_eV": -1.68, "lower_mark_eV": -4.9, "upper_mark_eV": -0.5}}, "shares_within_0.3_eV_of_the_valence_band_top_percent": {"O 2p": 60, "H 1s": 14, "N 2p": 8, "C 2p": 7, "B 2p": 4, "Cl 3p": 3, "the rest": 3}, "shares_within_0.3_eV_of_the_conduction_band_bottom_percent": {"C 2p": 34, "Cl 3p": 16, "H 1s": 13, "N 2p": 12, "B 2p": 3, "the rest": 23}, "shares_of_the_highest_filled_state_percent": {"O 2p": 54, "H 1s": 14, "N 2p": 9, "C 2p": 8, "Cl 3p": 6, "B 2p": 6, "the rest": 3}, "shares_of_the_lowest_empty_state_percent": {"C 2p": 31, "H 1s": 16, "Cl 3p": 16, "N 2p": 11, "B 2p": 2, "O 2p": 1, "the rest": 25}}, "structure": {"cell": {"a": 6.241, "b": 6.373, "c": 9.268, "alpha": 84.87, "beta": 86.96, "gamma": 78.56}, "sites": [["C", "2i", 0.1377, 0.2879, 0.1737], ["C", "2i", 0.2747, 0.8039, 0.5063], ["C", "2i", 0.3015, 0.2687, 0.7463], ["C", "2i", 0.313, 0.0924, 0.1542], ["H", "2i", 0.1078, 0.324, 0.2861], ["H", "2i", 0.143, 0.7197, 0.4895], ["H", "2i", 0.133, 0.8644, 0.2417], ["H", "2i", 0.1815, 0.4256, 0.1097], ["H", "2i", 0.2406, 0.8877, 0.6047], ["H", "2i", 0.3173, 0.0454, 0.0439], ["H", "2i", 0.4312, 0.692, 0.5137], ["H", "2i", 0.4231, 0.5402, 0.293], ["H", "2i", 0.4571, 0.6716, 0.0928], ["H", "2i", 0.4711, 0.1291, 0.1769], ["B", "2i", 0.4659, 0.6933, 0.2204], ["O", "2i", 0.2832, 0.9731, 0.3952], ["N", "2i", 0.1276, 0.2442, 0.725], ["N", "2i", 0.2867, 0.9011, 0.2514], ["Cl", "2i", 0.1187, 0.7448, 0.8931]], "relaxed_in": "r²SCAN+rVV10", "starting_structure": "a measured one from the Crystallography Open Database"}, "ground_state": {"method": "r²SCAN+rVV10", "program": "our DFT code", "energy_above_hull_meV_per_atom": 453, "magnetic_order": "none"}, "notes_on_the_results": {"notes": ["The remaining notes are on the crystal's structure and ground state.", "Its volume ends 6% smaller than in the measured structure from which it began. The calculation leaves out thermal and zero-point expansion."]}, "run_times": {"this_property": ["Our DFT code, r²SCAN+rVV10 single point with density of states (38 atoms, 48 k-points, 486-point k-mesh for the density of states): 1.9 min on 16 vCPUs (Intel Xeon)."]}}